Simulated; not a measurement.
{"formula": "Ba2In2O5", "space_group": "P4/mmm", "property": "spin–orbit splittings at the band edges", "method": {"name": "r²SCAN with spin–orbit coupling", "program": "dft", "known_error": "In our tests on 11 semiconductors with no atom heavier than tellurium, r²SCAN's split-off energies were typically 5% under the measured ones (in Carrier and Wei, arXiv:cond-mat/0403409), while its gaps are usually too narrow, and its spin splittings have had only one test against measurement (Sakano et al., arXiv:1205.3005)."}, "notes": ["The bands, and so the gap, were made self-consistent with spin–orbit coupling, with no atom moved.", "The crystal has an inversion, which with time reversal keeps every level twofold, so no band's spins are split.", "The remaining notes are on the crystal's structure and ground state.", "The gap of an oxide of Zn, Cd, In or tetravalent Sn in r²SCAN is often half the real one."], "caution": "The crystal's structure or ground state is in some doubt; see the notes after the results.", "structure": {"cell": {"a": 4.212, "c": 8.351}, "sites": [["Ba", "1a", 0, 0, 0], ["Ba", "1b", 0, 0, 0.5], ["In", "2h", 0.5, 0.5, 0.2465], ["O", "1c", 0.5, 0.5, 0], ["O", "4i", 0, 0.5, 0.2838]], "relaxed_in": "r²SCAN", "starting_structure": "a calculated one from the Open Quantum Materials Database"}, "values": {"r²SCAN_gap_without_the_coupling_eV": 0.72, "r²SCAN_gap_with_the_coupling_eV": 0.72, "valence_top_at": "M", "conduction_bottom_at": "Γ", "valence_spin_splitting_meV": 0, "valence_spin_splitting_coefficient_α_eV_Å": 0, "conduction_spin_splitting_meV": 0, "conduction_spin_splitting_coefficient_α_eV_Å": 0}, "measured": ["Measured on Ba2In2O5 (Ima2): optical gap 2.94 eV (at an unstated temperature, by diffuse reflectance spectroscopy, on a polycrystal)."], "ground_state": {"method": "r²SCAN", "program": "dft", "energy_above_hull_meV_per_atom": 44, "magnetic_order": "none"}, "notes_on_the_results": {"notes": ["Without the coupling, neither edge is a threefold level that lies clear of the other bands, so no split-off energy is given.", "The remaining notes are on the crystal's structure and ground state.", "Another structure of this formula, one from the Materials Project in space group Ima2, lies 43 meV per atom below the crystal."]}, "run_times": {"this_property": ["r²SCAN+SOC single point with band energies (9 atoms, 100 k-points, with a search for the band edges over many further k-points): 7 s on 16 vCPUs (AMD EPYC)."]}}